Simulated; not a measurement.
{"formula": "La5Ni2Zn", "space_group": "I4/mcm", "property": "magnetic moments under pressure", "method": {"name": "r²SCAN, from cells of slightly less and more volume with the shape and atoms relaxed, at 0 K", "program": "dft", "known_error": "In our tests of r²SCAN on three strongly magnetic metals, the net moment's fall with pressure was within 12% of the measured one in two of them, but three times too small in YFe₂, and in 29 crystals whose d ln m/d ln V was 1 or more, another meta-GGA found no magnetic order in half, and typically differed by a factor of two in the rest."}, "caution": "The crystal's structure or ground state is in some doubt; see the notes after the results.", "structure": {"cell": {"a": 8.078, "c": 13.236}, "sites": [["La", "4c", 0, 0, 0], ["La", "16l", 0.1596, 0.6596, 0.1393], ["Ni", "8h", 0.3825, 0.8825, 0], ["Zn", "4a", 0, 0, 0.25]], "relaxed_in": "r²SCAN", "starting_structure": "a calculated one from the Alexandria database"}, "values": {"log_moment_slope_with_log_volume": 3.7, "hydrostatic_bulk_modulus_GPa": 40.3}, "ground_state": {"method": "r²SCAN", "program": "dft", "energy_above_hull_meV_per_atom": 28, "magnetic_order": "ferromagnetic"}, "notes_on_the_results": {"notes": ["With 2% less and more volume (steps of 0.02 in ln V), and the shape and atoms relaxed, in the same magnetic order, the pressure changes by +0.83 and −0.78 GPa, which is a bulk modulus of 40.3 GPa. Each 1% of volume changes a by 0.30% and c by 0.41%.", "The integral of the spin density's size, which is 0.22 μB per atom, changes by −7.99% when squeezed and by +6.81% when stretched, so d ln m/d ln V is 3.70. The net moment changes by −0.083 and +0.077 μB per formula unit.", "The remaining notes are on the crystal's structure and ground state.", "DFT often gives a metal weak moments that the real one lacks, so this one's may not be real."]}, "run_times": {"this_property": ["r²SCAN relaxation in a fixed cell, 5 runs (16 atoms, 200 k-points, spin-polarised): from 76 s (1 step) to 2.9 min (3 steps) on 16 vCPUs (Intel Xeon), summing to 11 min."]}}